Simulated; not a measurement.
{"fragment": "P2", "formula": "P2", "face": "RhAl(110)", "about": "Part of a survey of atoms and small clusters of C, B, Si and P, some with N or O, which a precursor or co-reactant might leave in the thermal atomic layer deposition of RhAl on itself. The slab was cut from the crystal at rev-vdW-DF2's lattice (a = 2.990 Å), and is 6.4 Å thick, with its lowest 50% of atoms held and Al and Rh outermost. In rev-vdW-DF2 it had the lowest surface energy of 8 endings of 5 low-index faces that aren't polar, each in its smallest cell, at chemical potentials midway between those of the film's equilibria with its two neighbouring solids. In rev-vdW-DF2's tests of this slab with Cl, CO and an adatom, a finer k-mesh than the energies' moved an energy of adsorption by up to 0.04 eV (2.3%), a wider cell (where the site was the same) by 0.009 eV (0.5%), and more held layers by 0.06 eV (3.7%), where the percentages are of those energies' mean size.", "method": "Plane-wave PAW DFT. rev-vdW-DF2 made the structures and vibrations, from starts that learned potentials proposed, and r²SCAN+rVV10, optB88-vdW and RPBE are single points on those structures. optB88-vdW is close kin to rev-vdW-DF2, so their agreement shows little, and RPBE has no dispersion, so it binds large fragments too weakly. A star marks what is adsorbed. Each fragment is alone in its cell on a clean face, where a film that grows is crowded and rough. Energies are electronic, with no zero-point energy unless they say so. The slab is Al32Rh32, with its lowest 32 atoms held, in a cell of 1.01 nm² by 22.5 Å, with a dipole correction. Its k-mesh is 2×2 shifted for structures and 3×3 for energies, which are extrapolated from a Gaussian smearing of 0.2 eV. Each energy had a search for lower electronic states. rev-vdW-DF2's also tested for a magnet, and the other methods have spin only where it found one. Free molecules and solids were relaxed in rev-vdW-DF2 too, in cells and meshes of their own, and each method has one cutoff for them and the slab. Atoms count as bonded within 1.22 times the sum of their covalent radii plus 0.1 Å, and hollows of different stacking aren't told apart. Wavenumbers are with the slab held still, so by the reduced mass the stretch of a bond to one of its atoms is too low, by up to about half where that atom is much the lighter.", "search": "The learned potential PET-MAD relaxed 40 starts, which were made by docking it at random sites. It then tried 16 changes to the lowest. Another learned potential relaxed 48 more starts. DFT relaxed 3 of the proposed structures.", "known_errors": ["Against 9 binding energies of H, O and small molecules on Ru, Rh and Ir, derived from measurements, the mean absolute error was 0.33 eV (29% of the mean size) in rev-vdW-DF2, 0.49 (43%) in r²SCAN+rVV10, 0.33 (29%) in optB88-vdW and 0.29 (25%) in RPBE. In rev-vdW-DF2, all of them were too strong. RPBE's error is mostly that of NH₃ and two alkanes, which it binds too weakly or not at all. In rev-vdW-DF2, 7 differences between them of over 0.2 eV (0.61 on average) were 25% off, and 100% had the right sign. So rev-vdW-DF2 missed our pass mark (0.2 eV and 25%, with differences under 50% off and 85% right in sign). Trends between faces are barely tested. No measured case had a halogen, a precursor or a large ligand, or was on Mo or a compound.", "No measured case had B, Si, P, a bare cluster or a C–C scission, and the error in an energy of formation grows with each atom.", "A random 75 early fragments were searched again, about three times as hard and from another seed. In rev-vdW-DF2 that found a state over 0.1 eV lower (3% of a mean formation energy) in 6 of them, by at most 0.8 eV. The larger ones among them had had about 50 to 65 starts on PET-MAD, where later ones have 112."], "formation_energy_eV": {"reaction": "2 PH3(g) → P2* + 3 H2(g)", "rev-vdW-DF2": -2.07, "r²SCAN+rVV10": -2.07, "optB88-vdW": -1.92, "RPBE": -1.34, "range": "0.73 eV, 39% of their mean size (0.15 eV without RPBE)", "signs": "agree"}, "formation_energy_per_atom_eV": {"rev-vdW-DF2": -1.04, "r²SCAN+rVV10": -1.04, "optB88-vdW": -0.96, "RPBE": -0.67}, "in_rev-vdW-DF2": {"bonded": "P to 1 Al and 2 Rh (×2)", "bonds_to_the_slab_Å": {"P1–Al(s)": [2.38], "P1–Rh(s)": [2.44, 2.44], "P2–Al(s)": [2.38], "P2–Rh(s)": [2.44, 2.44]}, "own_bonds_Å": {"P1–P2": 2.5}, "bader_charge_e": -0.76, "bader_charges_e": {"P1": -0.38, "P2": -0.38}, "work_function_eV": {"clean": 5.05, "with_it": 5.2}, "d_band_centre_of_the_bonded_atoms_when_clean_eV": -1.61, "largest_move_of_a_slab_atom_Å": 0.35, "wavenumbers_cm-1": "148 173 200 206 299 318", "poses_and_their_eV_above_it_on_the_structures_mesh": [["P to 1 Al and 2 Rh (×2)", 0.0], ["P to 2 Al and 1 Rh; P to 2 Al and 2 Rh", 0.2]], "structure_Å": "P1 0.00 0.00 1.67; P2 2.04 -1.44 1.67; Al(s) 1.02 -0.72 -0.35; Rh(s) 0.10 1.70 -0.07; Rh(s) -1.57 -0.66 -0.08; Rh(s) 1.94 -3.14 -0.07; Rh(s) 3.61 -0.78 -0.08"}, "doubts": ["Some of these results are doubtful; see the notes after them."], "notes_on_the_results": {"doubts": ["It has P and P 2.50 Å apart, well beyond a single bond, so they're neighbours with at most a weak bond, and parting them may be no more than a hop."]}, "run_times": ["a search for a fragment's poses with the learned potential PET-MAD (66 atoms): 74 s on 16 vCPUs (AMD EPYC).", "relaxations with a learned potential, and not DFT (66 atoms): 6 s on one shared H100.", "rev-vdW-DF2 relaxation of a slab, 4 runs (64 to 66 atoms): 21 to 129 s each on 16 vCPUs (AMD EPYC, Intel Xeon).", "rev-vdW-DF2 single point on a slab, with a search for lower electronic states, 3 runs (64 to 66 atoms): 12 to 139 s each on 16 vCPUs (AMD EPYC).", "r²SCAN+rVV10 single point on a slab, with a search for lower electronic states, 2 runs (64 to 66 atoms): 55 to 81 s each on 16 vCPUs (AMD EPYC).", "optB88-vdW single point on a slab, with a search for lower electronic states, 2 runs (64 to 66 atoms): 19 to 90 s each on 16 vCPUs (AMD EPYC, Intel Xeon).", "RPBE single point on a slab, with a search for lower electronic states, 2 runs (64 to 66 atoms): 16 to 29 s each on 16 vCPUs (AMD EPYC, Intel Xeon).", "rev-vdW-DF2 force constants of an adsorbate by finite differences in the DFT code (66 atoms): 129 s on 16 vCPUs (Intel Xeon)."]}